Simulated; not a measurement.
{"formula": "PdSi2", "space_group": "Cmce", "property": "surface energy and work function", "of": {"face": "(1 1 0)", "termination": "Si, with Pd at 0.13 Å beneath it as cut"}, "method": {"name": "r²SCAN on a slab", "program": "dft", "known_error": "In our r²SCAN tests, work functions were 0.2 eV too low on average and up to 0.7 (37 faces of 16 crystals), and five elements' mean surface energies within 21% of measurement; compounds' are untested."}, "notes": ["The surface stress is rough: in our test on one face of a metal, it went from 0.8 to 1.9 N/m with the mesh and the thickness.", "The cut breaks 22.2 Pd–Si (2.47 to 2.59 Å) bonds per nm², for the two new faces together.", "The slab is bare and stoichiometric. A learned potential (PET-OMat) chose its cut and starting positions, from which r²SCAN relaxed it. A reconstruction may have been missed, and no other thickness was tried."], "structure": {"cell": {"a": 11.125, "b": 5.776, "c": 5.762}, "sites": [["Pd", "8d", 0.1207, 0, 0], ["Si", "8e", 0.25, 0.2428, 0.25], ["Si", "8f", 0, 0.1469, 0.3523]], "relaxed_in": "r²SCAN", "starting_structure": "a guess, made by putting other elements into a known structure and scaling its cell", "slab": {"atoms": 36, "thickness_A": 15.4, "surface_cell": {"a": 5.76, "b": 6.27, "gamma": 90.0}}}, "values": {"surface_energy_J_per_m2": 0.73, "work_function_eV": 4.74, "tensile_surface_stress_averaged_over_directions_N_per_m": 2.9, "outer_atoms_move_out_from_slab_middle_A": {"Si": -0.07}}, "ground_state": {"method": "r²SCAN", "program": "dft", "energy_above_hull_meV_per_atom": 222, "magnetic_order": "none"}, "run_times": {"this_property": ["The learned potential PET-OMat, first guess at the structure, which DFT may not use (12 atoms): 10 s on 4 vCPUs (AMD EPYC).", "The learned potential PET-OMat, screening and relaxations of candidate slabs, 4 runs (at most 112 atoms): from 72 s (1 face) to 13 min (14 faces) on 16 vCPUs (AMD EPYC), summing to 19 min.", "r²SCAN relaxation in a fixed cell, 6 runs (cell with vacuum): from 25 s (24 atoms, 49 k-points, 5 steps) to 98 s (48 atoms, 28 k-points, 9 steps) on 16 vCPUs (AMD EPYC), summing to 4.3 min.", "r²SCAN single point, 10 runs: from 17 s (12 atoms, 1,200 k-points) to 63 s (36 atoms, 90 k-points, cell with vacuum) on 16 vCPUs (AMD EPYC), summing to 5.5 min.", "Together these used 7.7 vCPU-hours.", "These runs were for 6 cuts of its faces together."]}}